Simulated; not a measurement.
{"formula": "LaZnSn", "space_group": "P6_3/mmc", "property": "phonon-limited electrical resistivity", "method": {"name": "Harmonic phonons and their coupling to the electrons by linear response in r²SCAN, without spin–orbit coupling, and then the Boltzmann equation, whose result our own script scales to the converged plasma energy", "program": "dft", "known_error": "In our tests it gave 0.35 to 1.6 times the measured resistivities of 37 compounds, and typically 0.85 times."}, "notes": ["The mesh of phonons stands for a supercell 14 Å wide. The electrons' smearing of 0.4 eV, with which the phonons were calculated, can hide a weak charge-density wave. For the sums over the Fermi surface, the phonons and their coupling were interpolated onto a much denser mesh.", "The resistivity that is given without an axis is the inverse of the conductivity's mean over directions, the mean free path is a mean too, and the plasma energy a root mean square.", "The wire is a square one along the best of three directions at right angles, whose walls scatter every electron diffusely. Wires in other directions may differ: in our two tests on cubic metals, they gave up to 7% more in NiAl, and about twice as much in ReO₃.", "In our tests on 20 superconductors, λ in r²SCAN was typically 1.5 times the value inferred from experiment."], "caution": "Some of these results are doubtful; see the notes after them.", "values": {"resistivity_300K_microohm_cm": 58, "resistivity_by_axis_300K_microohm_cm": {"a": 47, "c": 100}, "resistivity_rise_300K_percent_per_K": 0.35, "resistivity_77K_microohm_cm": 11, "resistivity_of_8nm_wire_along_best_of_three_axes_300K_microohm_cm": 110, "current_weighted_mean_free_path_300K_nm": 16, "drude_lifetime_300K_fs": 36, "electronic_thermal_conductivity_by_wiedemann_franz_300K_W_per_m_K": 13, "plasma_energy_eV": 1.5, "plasma_energy_by_axis_eV": {"a": 1.7, "c": 1.2}, "root_mean_square_fermi_speed_1e6_m_per_s": 0.4, "states_of_both_spins_at_fermi_level_per_eV_per_atom": 0.15, "electron_phonon_coupling_lambda": 0.11, "transport_electron_phonon_coupling": 0.11, "phonon_energy_below_which_half_of_the_transport_coupling_lies_meV": 13, "phonon_energy_below_which_half_of_the_resistivity_at_77K_lies_meV": 12}, "structure": {"cell": {"a": 4.581, "c": 17.359}, "sites": [["La", "2a", 0, 0, 0], ["La", "2b", 0, 0, 0.25], ["Zn", "4f", "1/3", "2/3", 0.1557], ["Sn", "4f", "1/3", "2/3", 0.617]], "relaxed_in": "r²SCAN", "starting_structure": "a calculated one from the Materials Project"}, "ground_state": {"method": "r²SCAN", "program": "dft", "energy_above_hull_meV_per_atom": 0, "magnetic_order": "none"}, "notes_on_the_results": {"notes": ["In μΩ cm, the resistivity is 1207 times the transport coupling, λ_tr, over the square of the plasma energy in eV, times 0.98 for how fully 300 K excites the phonons, and times 1.00 for the rest: the current favours the states that scatter least, and the bands change within kT of the Fermi level. The rise with temperature and the value at 77 K are by Ziman's formula, which at 77 K lay 10 to 80% above the full Boltzmann equation in our tests.", "The mean free path isn't scaled to the converged plasma energy, and its convergence with the mesh for the Fermi surface wasn't checked. With an eighth of the points on the mesh for the Fermi surface, the resistivity comes out within 1%, and the wire's differs by under 1%. The full mesh's density of states is within 3% of the converged one. The phonons' own mesh wasn't refined. The phonons were calculated directly at none of the wavevectors that would double the primitive cell, so an instability there could be missed."]}, "run_times": {"this_property": ["r²SCAN single point, 2 runs (12 atoms): 8 s (50 k-points) and 19 s (363 k-points) on 4 vCPUs (AMD EPYC).", "r²SCAN relaxation (12 atoms, 192 k-points, 2 steps): 5 s on 16 vCPUs (AMD EPYC).", "r²SCAN DFPT electron–phonon coupling with its ground state, Boltzmann resistivity and Eliashberg equations (12 atoms, 72 k-points, 9-point q-mesh, 1,944-point fine k- and q-mesh): 39 min on 60 vCPUs (Intel Xeon).", "Together these used 39 vCPU-hours."]}}